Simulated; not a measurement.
{"formula": "ErPd2In", "space_group": "Fm-3m", "property": "plasma frequency and Fermi velocity", "method": {"name": "r²SCAN", "program": "Our DFT code and BoltzTraP2 26.3.1", "known_error": "In our tests on 28 metals, its plasma frequencies missed the measured ones by 13% in the median and were mostly too high, most of all in the magnets Fe and FeSn, at 1.7 and 2.6 times the measured."}, "notes": ["BoltzTraP2 interpolated the bands from 104 irreducible k-points. The sums over the Fermi surface are at 300 K, without spin–orbit coupling. The plasma frequency is Drude's, unscreened. All electrons are taken to have one mean free path λ, which isn't calculated. Correlations that make electrons heavier are left out.", "The remaining notes are on the crystal's structure and ground state.", "Er is calculated as trivalent, with its 4f electrons held in the core, so their moment and levels are left out. Its PAW file is pslibrary's, regenerated with an added f projector that was set by agreement with VASP."], "caution": "The crystal's structure or ground state is in some doubt; see the notes after the results.", "structure": {"cell": {"a": 6.697}, "sites": [["Er", "4a", 0, 0, 0], ["Pd", "8c", 0.25, 0.25, 0.25], ["In", "4b", 0.5, 0.5, 0.5]], "relaxed_in": "r²SCAN", "starting_structure": "a measured one from the Crystallography Open Database"}, "values": {"plasma_frequency_eV": 6.17, "rms_fermi_velocity_1e5_m_per_s": 7.69, "resistivity_times_mean_free_path_1e-16_ohm_m2": 10.2}, "ground_state": {"method": "r²SCAN", "program": "our DFT code", "energy_above_hull_meV_per_atom": 0, "magnetic_order_without_4f_moments": "none"}, "notes_on_the_results": {"notes": ["The remaining notes are on the crystal's structure and ground state.", "Learned potentials relaxed some other structures of this formula and put them higher, and DFT didn't calculate them, so one may still be lower."]}, "run_times": {"this_property": ["Our DFT code, r²SCAN single point with band energies, 3 runs (4 atoms, 9×9×9 k-mesh): from 5 s (bands at 45 k-points) to 12 s (bands at 320 k-points) on 4 vCPUs (AMD EPYC), summing to 26 s.", "BoltzTraP2, band interpolation and Boltzmann transport, 2 runs (4 atoms, 4 bands): 9 s (45 irreducible k-points) and 9 s (104 irreducible k-points) on 4 vCPUs (Intel Xeon).", "Together these used 2.9 vCPU-minutes."]}}